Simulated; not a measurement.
{"material": "amorphous SiO₂/largely crystalline HfO₂ with an oxide layer of 50% Ra and 50% Zr", "family": "dipole layers between amorphous silica and largely crystalline hafnia", "design": {"dopant": "Zr", "codopant": "Ra", "share": 50}, "added_cations_1e14_per_cm2": {"Ra": 3.63, "Zr": 3.63}, "method": "Learned potentials made this structure. NEP89 quenched the two films, and PET-MAD relaxed them, and then, with every mass set to 25 u, melted the middle of the stack at 5000 K, held it at 3200 K for 4.5 ps, cooled it to 1400 K in 9 ps and then to 100 K, and relaxed it. r²SCAN at 500 eV (PAW, Γ point, dipole correction) then relaxed it for up to 12 steps, towards 0.12 eV/Å. Atoms tagged 0 stayed where the potentials put them, and those tagged 2 moved as one body. The undoped stacks' and crystalline oxides' values were calculated beforehand in the DFT code, with the same PAW files. A threshold shift is the vacuum step of a blank, which is the same stack with a layer of HfO₂, less this stack's.", "check_against_measurements": "This method missed its check: for six elements, differences between mean shifts were 0.32 V off, where 0.25 was allowed and predicting no change gives 0.44. That supports a large change's direction, and not its size. The other quantities are unchecked. No measured shift was compared for Ra. No measured shift was compared for Zr.", "limits": "There is no silicon channel, gate metal or fixed charge, and the layer was put at the interface by hand. The potentials have no explicit long-range electrostatics. PET-MAD's energies favour large dipoles more than r²SCAN's do, so it probably exaggerates differences between layers. The slab's free faces can set its gap. The melt's height is fixed by an assumed volume for each oxide, which the added thickness mostly repeats.", "note": "This is one small glass. Its step scatters from glass to glass by 0.6 to 1.2 V, depending on the layer, so only the mean of many is a prediction. A state's shares are as the DFT code divides it among the atoms, and another division would give other shares.", "zero_of_the_shifts": "The blank only adds HfO₂ to HfO₂, which should shift nothing, yet its vacuum step lies 0.26 ± 0.05 V from that of the stack with no layer, for an unknown cause. So the zero of these shifts is unsure by about that much, and those from the blank were mostly more negative than the measured ones.", "threshold_shift_of_all_cells_V": {"mean": -0.737, "standard_error": 0.071, "cells": 128, "mean_from_the_stack_with_no_layer": -0.472}, "r2SCAN": {"vacuum_step_hafnia_less_silica_eV": -0.254, "slab_gap_eV": 3.927, "highest_filled_state_shares": {"O": 0.93, "Si": 0.0, "Hf": 0.06, "Zr": 0.0, "Ra": 0.01}, "lowest_empty_state_shares": {"O": 0.48, "Si": 0.06, "Hf": 0.02, "Zr": 0.37, "Ra": 0.07}, "threshold_shift_V": -1.674, "largest_force_left_eV_per_angstrom": 0.101, "dopants": {"Ra": {"effective_coordination_number": 6.61, "oxygen_bond_angstrom": 2.844, "share_of_its_oxygens_on_Si": 0.52, "share_of_its_oxygens_on_Hf": 0.7}, "Zr": {"effective_coordination_number": 4.78, "oxygen_bond_angstrom": 2.046, "share_of_its_oxygens_on_Si": 0.72, "share_of_its_oxygens_on_Hf": 0.33}}, "Si_O_Si_bridges": 38, "oxygens_on_one_Si": 20, "O_O_bonds": 0}, "structure_from_the_learned_potentials": {"cell_angstrom": [10.5, 10.5, 30.0], "elements": "O O O O Si O O Si Si Si O O Si O O O O Si Si O O O O O Si Si O Si O O O O O Si Si Si O Si Si Si Si O O O O O O Si O O O O O O O O O O Si Si Si O O Si O O Si O O O Si O O O O O Hf O O Hf O O O O Hf O O O O O O O Hf O Hf O Hf O O Hf O O Hf Hf Hf Hf O Hf Hf O O Hf O O Hf O O O O O O Hf Hf O Hf O O O O O Hf Hf Hf O O Hf O Hf O O Hf O O O O O O Zr O Ra O O Ra Zr O O O Ra Ra Zr O Zr O O", "tags": "10110100000110001001000101100101011111111000110110010101111011101001000121111222212212211111221112221112111221121212212121112112121222221221122211111111111111111111", "positions_angstrom": [[6.804, 5.968, 11.795], [8.428, 9.501, 7.592], [2.178, 9.871, 10.012], [2.362, 3.38, 11.95], [6.46, 1.243, 6.115], [9.052, 9.17, 12.14], [7.334, 5.438, 5.832], [0.918, 10.482, 6.629], [5.293, 10.36, 8.36], [8.407, 6.592, 6.29], [3.147, 2.494, 6.198], [1.412, 2.588, 9.618], [8.684, 9.872, 10.716], [2.041, 4.934, 6.168], [6.105, 4.55, 8.082], [6.341, 0.931, 7.708], [4.906, 10.462, 9.941], [0.314, 2.493, 8.442], [7.405, 8.448, 8.287], [10.075, 10.174, 9.932], [0.814, 1.424, 7.352], [8.409, 8.034, 5.46], [5.873, 8.886, 7.898], [4.865, 5.312, 10.233], [0.693, 5.272, 7.036], [3.576, 10.052, 10.793], [5.808, 1.566, 12.904], [3.574, 0.929, 6.243], [9.287, 2.164, 8.835], [4.937, 2.787, 10.03], [3.861, 0.274, 7.719], [6.251, 2.584, 15.301], [2.281, 0.068, 5.731], [0.803, 9.273, 9.426], [0.678, 6.861, 15.971], [1.111, 3.449, 10.967], [6.038, 6.66, 14.728], [1.203, 6.345, 9.831], [8.883, 2.384, 10.475], [5.255, 5.522, 11.776], [0.895, 0.906, 15.795], [7.872, 6.982, 7.783], [10.147, 10.115, 5.681], [5.003, 0.852, 5.445], [8.193, 0.962, 10.964], [0.387, 7.78, 10.07], [0.218, 3.897, 7.701], [8.009, 4.944, 12.206], [0.903, 5.236, 15.754], [9.927, 5.966, 6.265], [1.153, 6.205, 8.264], [4.941, 0.239, 15.08], [7.592, 0.254, 5.455], [2.433, 0.52, 16.169], [3.555, 4.084, 8.209], [0.689, 4.982, 10.554], [3.521, 8.783, 13.956], [9.319, 5.911, 12.25], [3.039, 7.365, 11.76], [6.264, 4.364, 6.45], [5.278, 1.661, 14.433], [8.034, 3.691, 11.043], [2.681, 6.669, 10.341], [4.898, 4.13, 9.122], [1.621, 7.5, 12.541], [6.743, 2.852, 6.0], [3.355, 4.049, 6.583], [3.321, 0.594, 12.039], [0.94, 9.397, 7.833], [4.732, 4.597, 5.895], [8.635, 9.6, 5.982], [7.676, 8.882, 9.873], [4.615, 9.49, 22.739], [10.149, 0.488, 16.74], [3.397, 4.34, 20.971], [8.365, 2.144, 18.617], [2.397, 3.855, 15.38], [7.384, 0.744, 24.499], [2.086, 9.488, 22.533], [0.844, 2.49, 24.122], [7.384, 7.746, 24.511], [8.313, 7.766, 20.853], [7.384, 4.239, 24.505], [4.941, 4.244, 24.548], [4.628, 4.488, 18.516], [4.941, 7.738, 24.55], [4.62, 2.492, 22.734], [0.263, 9.639, 19.604], [6.143, 0.889, 20.292], [8.498, 4.21, 20.924], [3.004, 9.298, 18.725], [0.746, 7.344, 20.37], [6.089, 2.491, 24.128], [9.863, 9.49, 22.742], [2.972, 0.085, 14.203], [0.767, 2.525, 15.533], [7.4, 2.438, 20.376], [4.942, 0.743, 24.55], [7.335, 5.999, 22.55], [6.088, 9.49, 24.131], [10.233, 2.644, 11.447], [3.145, 5.971, 18.68], [9.754, 0.686, 18.765], [0.839, 5.991, 24.124], [2.271, 2.61, 20.329], [2.044, 9.391, 20.428], [3.285, 3.7, 16.985], [3.501, 7.741, 23.019], [6.084, 5.992, 24.131], [3.835, 2.709, 19.152], [0.828, 1.81, 19.13], [8.748, 7.742, 23.032], [4.157, 6.47, 12.51], [7.334, 9.492, 22.546], [7.281, 5.763, 20.365], [4.618, 5.993, 22.731], [10.196, 4.244, 24.552], [5.563, 6.26, 19.467], [2.137, 7.744, 24.497], [3.328, 7.744, 20.842], [9.864, 5.994, 22.738], [2.11, 5.853, 20.439], [7.216, 9.701, 20.417], [8.706, 0.713, 20.832], [3.504, 4.242, 23.016], [5.867, 4.844, 16.915], [3.815, 5.217, 14.84], [2.091, 2.493, 22.533], [2.909, 0.683, 20.876], [2.138, 4.238, 24.49], [4.281, 7.75, 18.847], [3.506, 0.741, 23.016], [8.752, 4.243, 23.031], [10.197, 0.742, 24.551], [9.867, 2.494, 22.738], [0.843, 9.488, 24.123], [1.009, 4.305, 19.968], [8.754, 0.742, 23.028], [2.137, 0.739, 24.487], [5.837, 8.914, 19.259], [9.719, 7.842, 19.247], [2.088, 5.997, 22.537], [10.195, 7.739, 24.555], [7.34, 2.497, 22.544], [0.894, 0.239, 14.27], [4.763, 7.917, 16.87], [2.132, 7.492, 15.878], [10.154, 7.591, 12.811], [10.142, 7.414, 14.775], [8.706, 1.84, 14.01], [3.94, 8.634, 11.392], [8.427, 6.235, 18.802], [4.627, 0.673, 17.863], [4.271, 2.511, 11.881], [8.423, 9.454, 18.712], [5.165, 4.174, 12.684], [3.701, 2.288, 14.214], [7.386, 7.739, 16.649], [9.984, 4.145, 17.927], [4.002, 7.287, 15.13], [7.734, 4.333, 13.69], [5.86, 4.697, 14.944], [6.279, 3.937, 19.673], [10.395, 7.197, 17.372]]}, "structure_after_r2SCAN": {"cell_angstrom": [10.5, 10.5, 30.0], "elements": "O O O O Si O O Si Si Si O O Si O O O O Si Si O O O O O Si Si O Si O O O O O Si Si Si O Si Si Si Si O O O O O O Si O O O O O O O O O O Si Si Si O O Si O O Si O O O Si O O O O O Hf O O Hf O O O O Hf O O O O O O O Hf O Hf O Hf O O Hf O O Hf Hf Hf Hf O Hf Hf O O Hf O O Hf O O O O O O Hf Hf O Hf O O O O O Hf Hf Hf O O Hf O Hf O O Hf O O O O O O Zr O Ra O O Ra Zr O O O Ra Ra Zr O Zr O O", "tags": "10110100000110001001000101100101011111111000110110010101111011101001000121111222212212211111221112221112111221121212212121112112121222221221122211111111111111111111", "positions_angstrom": [[6.851, 5.819, 11.86], [8.428, 9.501, 7.592], [2.258, 9.66, 9.974], [2.413, 3.182, 11.951], [6.46, 1.243, 6.115], [9.059, 9.102, 12.178], [7.334, 5.438, 5.832], [0.918, 10.482, 6.629], [5.293, 10.36, 8.36], [8.407, 6.592, 6.29], [3.147, 2.494, 6.198], [1.433, 2.53, 9.593], [8.73, 9.802, 10.745], [2.041, 4.934, 6.168], [6.105, 4.55, 8.082], [6.341, 0.931, 7.708], [4.927, 10.424, 9.94], [0.314, 2.493, 8.442], [7.405, 8.448, 8.287], [10.134, 10.092, 9.974], [0.814, 1.424, 7.352], [8.409, 8.034, 5.46], [5.873, 8.886, 7.898], [4.928, 5.282, 10.239], [0.693, 5.272, 7.036], [3.643, 9.841, 10.765], [5.869, 1.266, 12.692], [3.574, 0.929, 6.243], [9.287, 2.164, 8.835], [4.936, 2.743, 9.953], [3.861, 0.274, 7.719], [6.485, 2.11, 15.106], [2.281, 0.068, 5.731], [0.829, 9.173, 9.424], [0.831, 6.382, 15.854], [1.165, 3.345, 10.978], [6.16, 6.174, 14.641], [1.252, 6.267, 9.849], [8.914, 2.326, 10.473], [5.319, 5.338, 11.797], [1.055, 0.399, 15.697], [7.872, 6.982, 7.783], [10.147, 10.115, 5.681], [5.003, 0.852, 5.445], [8.254, 0.895, 10.968], [0.406, 7.691, 10.068], [0.218, 3.897, 7.701], [8.086, 4.804, 12.204], [1.024, 4.772, 15.574], [9.927, 5.966, 6.265], [1.153, 6.205, 8.264], [5.093, -0.181, 14.841], [7.592, 0.254, 5.455], [2.607, 0.045, 16.041], [3.555, 4.084, 8.209], [0.762, 4.884, 10.554], [3.62, 8.35, 13.82], [9.362, 5.823, 12.217], [3.129, 7.228, 11.804], [6.264, 4.364, 6.45], [5.435, 1.265, 14.259], [8.081, 3.642, 10.963], [2.731, 6.562, 10.355], [4.898, 4.13, 9.122], [1.656, 7.385, 12.477], [6.743, 2.852, 6.0], [3.355, 4.049, 6.583], [3.338, 0.342, 12.011], [0.94, 9.397, 7.833], [4.732, 4.597, 5.895], [8.635, 9.6, 5.982], [7.705, 8.854, 9.869], [4.936, 8.81, 22.64], [10.361, -0.083, 16.658], [3.763, 3.673, 20.842], [8.69, 1.526, 18.538], [2.543, 3.392, 15.296], [7.705, 0.064, 24.4], [2.407, 8.808, 22.434], [1.165, 1.81, 24.022], [7.704, 7.066, 24.411], [8.617, 7.098, 20.77], [7.704, 3.559, 24.406], [5.261, 3.564, 24.448], [4.86, 3.844, 18.47], [5.261, 7.058, 24.451], [4.94, 1.812, 22.635], [0.551, 8.986, 19.542], [6.459, 0.224, 20.132], [8.794, 3.539, 20.822], [3.28, 8.638, 18.641], [1.067, 6.675, 20.246], [6.41, 1.811, 24.028], [10.183, 8.81, 22.643], [3.116, -0.34, 14.092], [0.907, 2.022, 15.442], [7.698, 1.786, 20.261], [5.263, 0.063, 24.451], [7.656, 5.319, 22.451], [6.408, 8.81, 24.032], [10.269, 2.561, 11.447], [3.41, 5.348, 18.597], [10.044, 0.042, 18.697], [1.16, 5.311, 24.024], [2.59, 1.92, 20.219], [2.339, 8.725, 20.333], [3.391, 3.224, 16.911], [3.822, 7.061, 22.92], [6.404, 5.312, 24.032], [4.097, 2.028, 18.973], [1.128, 1.152, 19.04], [9.069, 7.062, 22.933], [4.172, 6.224, 12.537], [7.654, 8.812, 22.447], [7.572, 5.084, 20.265], [4.939, 5.313, 22.632], [10.517, 3.564, 24.453], [5.847, 5.594, 19.367], [2.458, 7.064, 24.398], [3.645, 7.086, 20.756], [10.185, 5.314, 22.639], [2.416, 5.178, 20.368], [7.505, 9.04, 20.309], [9.007, 0.052, 20.736], [3.825, 3.562, 22.916], [6.024, 4.292, 16.82], [3.948, 4.776, 14.793], [2.411, 1.813, 22.434], [3.223, 0.009, 20.784], [2.458, 3.558, 24.391], [4.559, 7.099, 18.761], [3.827, 0.061, 22.917], [9.073, 3.563, 22.931], [10.518, 0.062, 24.451], [10.187, 1.814, 22.639], [1.163, 8.808, 24.024], [1.332, 3.616, 19.988], [9.075, 0.062, 22.928], [2.458, 0.059, 24.388], [6.15, 8.224, 19.143], [10.007, 7.201, 19.18], [2.409, 5.317, 22.438], [10.516, 7.059, 24.455], [7.66, 1.817, 22.445], [1.014, -0.25, 14.16], [4.943, 7.39, 16.77], [2.281, 7.022, 15.748], [10.217, 7.484, 12.82], [10.262, 7.045, 14.731], [8.956, 1.506, 13.894], [4.098, 8.422, 11.3], [8.725, 5.557, 18.74], [4.915, -0.026, 17.708], [4.339, 2.266, 11.8], [8.717, 8.804, 18.624], [5.25, 3.918, 12.576], [3.881, 1.96, 14.125], [7.608, 7.02, 16.696], [10.355, 3.53, 17.901], [4.161, 6.838, 15.037], [7.887, 4.05, 13.622], [5.98, 4.235, 14.855], [6.559, 3.274, 19.569], [10.595, 6.638, 17.281]]}, "run_times": ["melt and quench of 2 cells with the learned potential PET-MAD, 64 runs (164 atoms): 1,951 to 5,797 s each on 4 vCPUs (AMD EPYC, Intel Xeon).", "r²SCAN relaxation, 128 runs (164 atoms): 260 to 1,866 s each on 16 vCPUs (AMD EPYC, Intel Xeon).", "HSE06 single point, 4 runs (164 atoms): 632 to 1,075 s each on 16 vCPUs (AMD EPYC, Intel Xeon)."]}